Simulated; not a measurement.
{"formula": "V0.75Mo2.25Si", "space_group": "Pm-3n", "property": "random alloy", "of": {"alloy": "(V1-xMox)3Si", "x": 0.75}, "method": {"name": "r²SCAN on a special quasirandom cell of 64 atoms, at 0 K and without the entropy of mixing", "program": "The DFT code, and icet 4.0 for the arrangement", "known_error": "We have no test on such alloys, and in our tests on eight alloys of two metals, the mixing energy missed the measured or fitted one by 17 meV per atom on average, and by 48 in Cu–Au."}, "notes": ["The formation energy is relative to bcc Mo, bcc V and diamond Si."], "structure": {"cell": {"a": 4.832}, "sites": [[{"V": 0.25, "Mo": 0.75}, "6c", 0.25, 0, 0.5], ["Si", "2a", 0, 0, 0]], "relaxed_in": "r²SCAN", "starting_structure": "one between the relaxed V3Si and Mo3Si, both begun in the structure of V3Si, which is a measured one from the Crystallography Open Database"}, "values": {"mixing_energy_meV_per_atom": -48.8, "interaction_parameter_eV_per_shared_site": -0.347, "formation_energy_eV_per_atom": -0.423, "net_spin_moment_μB_per_atom": 0.0, "density_g_per_cm3": 8.3, "volume_Å3_per_atom": 14.11, "volume_above_vegards_law_percent": 0.0}, "ground_state": {"method": "r²SCAN", "program": "dft", "energy_above_hull_meV_per_atom": 7}, "notes_on_the_results": {"notes": ["Among measured and predicted phases the hull is of VMo2Si (Ama2) and VMo5Si2 (P-4m2), and lies 56 meV per atom below the end members in this structure, from which the mixing energy is taken.", "The mixing energy takes the end members on their usual meshes, and would be −48.0 meV per atom with them on the cell's own k-points. In our tests on small cells of metals, the k-points left errors of up to 4 meV per atom in the mixing energy.", "The cell's spins were started in the ferromagnetic order that was found for V3Si. No other start was tried, so a lower state may exist, and a real alloy's spins may be disordered. The mixing energy is taken from each end member's own lowest state, which for Mo3Si has no moments.", "The cell ended with next to no moment.", "The structure is the supercell's average, in V3Si's symmetry, and the atoms lie up to 0.07 Å from its sites. A learned potential took the relaxation's first steps, and DFT finished it."]}, "run_times": {"this_property": ["r²SCAN single point, 11 runs (8 atoms): from 5 s (500 k-points, light settings) to 45 s (500 k-points, spin-polarised, light settings) on 4 vCPUs, summing to 2.8 min.", "r²SCAN single point, 3 runs (16 atoms, spin-polarised, light settings): from 6 s (6×6×6 k-mesh) to 16 s (250 k-points) on 16 vCPUs (AMD EPYC), summing to 32 s.", "r²SCAN relaxation (8 atoms, 500 k-points, spin-polarised, 4 steps): 4 s on 16 vCPUs (AMD EPYC).", "r²SCAN single point with band energies, 2 runs (8 atoms, 864 k-points, bands at 85 k-points, spin-polarised): 16 to 19 s each on 4 vCPUs (AMD EPYC).", "The learned potential PET-MAD, first guess at the structure, which DFT may not use (8 atoms): 13 s on 4 vCPUs (AMD EPYC).", "r²SCAN single point, 5 runs (8 atoms): from 5 s (5×5×5 k-mesh, spin-polarised) to 8 s (500 k-points, spin-polarised, light settings) on 4 vCPUs (AMD EPYC), summing to 31 s.", "r²SCAN single point, 3 runs: from 22 s (8 atoms, 960 k-points) to 2.5 min (64 atoms, 120 k-points) on 16 vCPUs (AMD EPYC), summing to 3.5 min.", "r²SCAN relaxation (8 atoms, 500 k-points, 5 steps): 10 s on 4 vCPUs (AMD EPYC).", "r²SCAN relaxation, 2 runs (64 atoms, 4×4×4 k-mesh, spin-polarised, 4 steps): 7.6 to 8.0 min each on 16 vCPUs (AMD EPYC).", "r²SCAN single point with band energies (8 atoms, 500 k-points, bands at 85 k-points): 8 s on 4 vCPUs (AMD EPYC).", "The learned potential PET-OMat, relaxations of the shaken end members, with the choice of their supercell (64 atoms): 22 s on 4 vCPUs (AMD EPYC).", "icet and the learned potential PET-OMat, search for a special quasirandom structure, and its relaxation to start DFT from (64 atoms): 21 s on 4 vCPUs (AMD EPYC).", "Together these used 5.6 vCPU-hours.", "Its runs, timed or not, include those on its pure end members."]}}